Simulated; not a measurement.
{"formula": "TlPt2S3", "space_group": "P-3m1", "property": "elastic stiffness", "method": {"name": "r²SCAN, from the stresses under strains of about 1% with the atoms relaxed, at 0 K", "program": "dft", "known_error": "In our tests of r²SCAN on semiconductors and insulators without moments, the bulk modulus was typically 6% from the measured one (167 crystals), and the shear modulus 4%, mostly too high (57)."}, "notes": ["The constants are the independent ones, in Voigt's notation, with x along a and y in the plane of a and b.", "The first three moduli are a polycrystal's, as Hill's means of Reuss's and Voigt's bounds, and they give the sound speeds and the Debye temperature. The hydrostatic bulk modulus is a single crystal's, in the limit of zero pressure. The minimum conductivity is Cahill's estimate of what vibrations alone would carry in the same solid fully disordered, at high temperature, and isn't the crystal's.", "An elastically stable crystal can still have unstable vibrations.", "The values leave out spin–orbit coupling."], "caution": "Some of these results are doubtful; see the notes after them.", "values": {"bulk_modulus_GPa": 35.4, "shear_modulus_GPa": 20.6, "young_modulus_GPa": 51.7, "poisson_ratio": 0.26, "elastically_stable": true, "elastic_constants_GPa": {"C11": 116, "C12": 38.8, "C13": 19.5, "C33": 25.4, "C44": 12.9, "C14": 5.3}, "density_g_per_cm3": 8.56, "hydrostatic_bulk_modulus_GPa": 24.9, "bulk_modulus_bounds_GPa": [24.9, 45.9], "shear_modulus_bounds_GPa": [16.3, 24.8], "universal_anisotropy_index": 3.5, "bulk_over_shear_modulus": 1.72, "young_moduli_along_x_y_z_GPa": [91.9, 91.9, 20.5], "linear_compressibilities_along_x_y_z_per_TPa": [1.86, 1.86, 36.5], "longitudinal_sound_speed_km_per_s": 2.71, "transverse_sound_speed_km_per_s": 1.55, "mean_sound_speed_km_per_s": 1.72, "debye_temperature_K": 182, "minimum_lattice_thermal_conductivity_W_per_m_K": 0.41}, "structure": {"cell": {"a": 7.136, "c": 6.079}, "sites": [["Tl", "2d", "1/3", "2/3", 0.3736], ["Pt", "1a", 0, 0, 0], ["Pt", "3e", 0.5, 0, 0], ["S", "6i", 0.1698, 0.8302, 0.8075]], "relaxed_in": "r²SCAN", "starting_structure": "a calculated one from the Materials Project"}, "ground_state": {"method": "r²SCAN", "program": "dft", "energy_above_hull_meV_per_atom": 0, "magnetic_order": "none"}, "notes_on_the_results": {"notes": ["The crystal is so anisotropic that its polycrystal's moduli are only a rough guide.", "The remaining notes are on the crystal's structure and ground state.", "Without spin–orbit coupling, a narrow gap in r²SCAN of a compound of Sb, Te, Hg or Tl can be too wide as well as too narrow."]}, "run_times": {"this_property": ["r²SCAN relaxation in a fixed cell for the elastic constants, 4 runs (12 atoms, 80 k-points): from 11 s (4 steps) to 14 s (3 steps) on 16 vCPUs (AMD EPYC), summing to 50 s.", "r²SCAN relaxation in a fixed cell for the elastic constants (12 atoms, 80 k-points, 1 step): 11 s on 4 vCPUs (AMD EPYC).", "Together these used 14 vCPU-minutes."]}}